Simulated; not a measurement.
{"material": "amorphous La₀.₆Ta₀.₄O₁.₉ on monolayer MoS₂", "family": "amorphous insulators on monolayer channels", "design": {"channel": "MoS2", "host": "La", "guest": "Ta", "share": 0.4, "nitrogen": 0}, "what": "one periodic stack of amorphous La₀.₆Ta₀.₄O₁.₉ and monolayer MoS₂, with two interfaces", "formula": "La22Mo12Ta14H8O72S24", "method": "A stack is periodic, with one perfect trigonal prismatic sheet of 12 formula units between the two faces of a film of the insulator. The film was melted and quenched alone by the learned potential PET-MAD, with every mass set to 25 u, and four hydrogens on each face, which extra anions balance (two H₂O in an oxide). Restraints kept it within 21 Å, the anions apart, and each hydrogen on an anion near its face. That potential, with D3's dispersion, laid the sheet on the film and set the stack's height. Then r²SCAN+rVV10 relaxed its atoms for up to about eight steps at Γ, and r²SCAN at one other k-point lined up the sheet and the film's middle by the potentials at their atoms. The insulator's edges are medians over 6 cells of the glass alone, which PET-MAD quenched and r²SCAN relaxed. They are from PBE0 with 1/ε∞ of exact exchange, in one snapshot of PET-MAD's zero-point and 300 K vibrations. The sheet is cut from the 2H crystal, as r²SCAN+rVV10 relaxes that. Its edges are the free sheet's in HSE06, each moved as spin–orbit coupling moves r²SCAN's. The code is our DFT code, but for the crystal, the spin–orbit shifts and the glass's ε∞, which are VASP's.", "check_against_measurements": {"summary": "This method failed its check, against 20 barriers for holes by photoemission on MoS₂ and WS₂ of one or more layers. A change of insulator was 1.31 eV off (root mean square), where 0.5 was allowed and predicting no change gives 1.28. The values were 1.0 eV off, and the worst, one each of TiO₂ and ZnO, 2.5 eV. Three changes of channel on silica were 0.95 eV off, against 0.57. Six conduction edges by internal photoemission were from 0.4 eV too low to 1.4 eV too high. These figures are from before hydrogen was tethered to the anions in the melt. The channel's gap, which the barrier for electrons subtracts, is unchecked, as are the density, the permittivity and the bonds.", "properties": {}}, "caveats": ["The barriers rest on the dipoles of the film's faces, which the potential and the assumed amount of hydrogen set, and the standard errors leave that out. The potential feels no long-range field, and nothing keeps a film unpolarised. So a stack's barriers are for the film's middle, between faces whose own can differ by 2 eV. An insulator that is grown on a sheet may meet it quite differently, and its screening of the sheet's gap isn't included.", "A stack has a gap if r²SCAN gives it over 0.3 eV at its one k-point. The others are averaged in, and the mean is unsound if they are the majority.", "By our own rule, a cell is partly crystallised if its cations' strongest Bragg peak is over half a perfect crystal's. Glassy ones have 0.15 to 0.4 of it, and some lie between.", "The hybrid's gaps of these glasses can miss those of real films by about 2 eV either way. Silica's is 9.9 eV against a measured 8.9 (Afanas'ev and Stesmans, 2000).", "The quick quench leaves defects in some films, such as molecules of water, or silicon with under four anions."], "this_stack": {"electron_barrier_ev": 3.37, "hole_barrier_ev": 0.415, "r2scan_gap_at_one_k_point_ev": 1.452}, "mean_of_all_stacks": {"electron_barrier_ev": 3.2, "hole_barrier_ev": 0.585, "percent_with_a_gap": 100.0}, "partly_crystallised": false, "strongest_bragg_peak_of_the_cations": 0.247, "closest_pair_across_without_hydrogen": {"atoms": "S–O", "angstrom": 2.81}, "hydrogens_on_no_anion": 0, "oxygens_with_two_or_more_hydrogens": 2, "quench_ps": 15.3, "structure_from_learned_potential": {"lattice_angstrom": [[11.0, 0.0, 0.0], [-5.5, 9.526, 0.0], [0.0, 0.0, 26.689]], "sites_fractional": [["Mo", 0.1682, 0.6829, 0.0607], ["S", 0.8344, 0.349, 0.0028], ["S", 0.8373, 0.3509, 0.1193], ["Mo", 0.3328, 0.0146, 0.062], ["S", 0.0016, 0.6831, 0.0026], ["S", 0.0024, 0.6833, 0.1191], ["Mo", 0.1668, 0.1814, 0.0623], ["S", 0.8349, 0.8496, 0.0028], ["S", 0.835, 0.8499, 0.1192], ["Mo", 0.3349, 0.5161, 0.0616], ["S", 0.0024, 0.1822, 0.0031], ["S", 0.0003, 0.1828, 0.1196], ["Mo", 0.5016, 0.8495, 0.0611], ["S", 0.1686, 0.5158, 0.0028], ["S", 0.1675, 0.5165, 0.1191], ["Mo", 0.5016, 0.3512, 0.0635], ["S", 0.1683, 0.0166, 0.0034], ["S", 0.1661, 0.0144, 0.1202], ["Mo", 0.6685, 0.6839, 0.0612], ["S", 0.3348, 0.3469, 0.005], ["S", 0.333, 0.3498, 0.1209], ["Mo", 0.835, 0.016, 0.0611], ["S", 0.5017, 0.6828, 0.0031], ["S", 0.5021, 0.6836, 0.1194], ["Mo", 0.6698, 0.183, 0.0618], ["S", 0.3356, 0.851, 0.0029], ["S", 0.3341, 0.8477, 0.1194], ["Mo", 0.8361, 0.5165, 0.061], ["S", 0.5014, 0.1863, 0.0062], ["S", 0.5012, 0.1815, 0.12], ["Mo", 0.0012, 0.8492, 0.0611], ["S", 0.6669, 0.5154, 0.0036], ["S", 0.6712, 0.5195, 0.12], ["Mo", 0.0018, 0.3489, 0.0609], ["S", 0.6684, 0.0169, 0.0031], ["S", 0.6686, 0.0154, 0.1195], ["O", 0.7806, 0.4295, 0.8427], ["O", 0.8994, 0.827, 0.6865], ["O", 0.8867, 0.7279, 0.5952], ["O", 0.5639, 0.1378, 0.8104], ["La", 0.9592, 0.4552, 0.7191], ["La", 0.2152, 0.7554, 0.3676], ["O", 0.0099, 0.2299, 0.5027], ["Ta", 0.8366, 0.6117, 0.8139], ["O", 0.7328, 0.5531, 0.3781], ["O", 0.3787, 0.1984, 0.6891], ["O", 0.3748, 0.7252, 0.3179], ["O", 0.4118, 0.8767, 0.751], ["O", 0.9844, 0.5346, 0.3391], ["O", 0.7561, 0.1642, 0.5682], ["La", 0.1642, 0.4424, 0.463], ["Ta", 0.2193, 0.8013, 0.7797], ["O", 0.6473, 0.2144, 0.3467], ["O", 0.7672, 0.2483, 0.7439], ["O", 0.019, 0.8109, 0.3374], ["O", 0.6015, 0.2976, 0.5652], ["O", 0.6541, 0.3007, 0.2232], ["Ta", 0.317, 0.3337, 0.6896], ["O", 0.2474, 0.4515, 0.5453], ["O", 0.2086, 0.6841, 0.4461], ["Ta", 0.9812, 0.9313, 0.6257], ["Ta", 0.4907, 0.0059, 0.859], ["La", 0.3522, 0.977, 0.6609], ["O", 0.8896, 0.2965, 0.6503], ["Ta", 0.6099, 0.9706, 0.5535], ["O", 0.3936, 0.6284, 0.7865], ["La", 0.0011, 0.0218, 0.4829], ["O", 0.1698, 0.1844, 0.4186], ["O", 0.0322, 0.8138, 0.5029], ["O", 0.676, 0.6007, 0.8473], ["O", 0.3804, 0.7835, 0.6568], ["O", 0.1848, 0.6576, 0.7319], ["La", 0.0124, 0.0077, 0.7553], ["O", 0.1632, 0.9741, 0.6218], ["O", 0.5377, 0.7045, 0.4048], ["Ta", 0.6433, 0.9088, 0.4348], ["O", 0.4337, 0.3988, 0.4692], ["La", 0.1699, 0.0721, 0.3369], ["O", 0.5017, 0.1209, 0.9091], ["O", 0.2721, 0.9997, 0.4184], ["O", 0.2669, 0.125, 0.5061], ["O", 0.4811, 0.9283, 0.4075], ["O", 0.6853, 0.0533, 0.4831], ["La", 0.3841, 0.6498, 0.5887], ["O", 0.7657, 0.8439, 0.4612], ["O", 0.9653, 0.0761, 0.662], ["O", 0.6451, 0.8854, 0.6064], ["O", 0.8794, 0.8085, 0.8033], ["O", 0.2393, 0.4766, 0.3763], ["La", 0.5497, 0.3641, 0.8826], ["O", 0.4434, 0.9655, 0.5691], ["La", 0.6641, 0.6037, 0.4539], ["O", 0.7796, 0.5537, 0.2734], ["O", 0.0743, 0.4467, 0.8802], ["O", 0.0355, 0.186, 0.3136], ["O", 0.2411, 0.2843, 0.6242], ["Ta", 0.7283, 0.3048, 0.6158], ["O", 0.4329, 0.316, 0.8128], ["La", 0.5741, 0.2988, 0.7474], ["Ta", 0.9557, 0.6516, 0.5464], ["O", 0.0354, 0.3788, 0.783], ["La", 0.0244, 0.2584, 0.5879], ["O", 0.1878, 0.9271, 0.7465], ["Ta", 0.3901, 0.6929, 0.719], ["O", 0.3528, 0.9934, 0.3279], ["O", 0.6255, 0.9497, 0.8624], ["La", 0.8413, 0.2153, 0.8204], ["O", 0.5233, 0.1964, 0.4468], ["La", 0.4079, 0.3358, 0.5619], ["O", 0.5271, 0.5524, 0.5978], ["La", 0.5477, 0.3579, 0.2974], ["La", 0.6473, 0.7851, 0.8088], ["La", 0.6872, 0.6271, 0.6662], ["O", 0.141, 0.6899, 0.5564], ["Ta", 0.479, 0.0894, 0.3797], ["La", 0.7356, 0.0467, 0.6902], ["La", 0.8934, 0.2706, 0.3553], ["O", 0.3061, 0.5189, 0.6808], ["O", 0.8135, 0.5494, 0.4946], ["O", 0.188, 0.2566, 0.7403], ["O", 0.3091, 0.208, 0.2675], ["O", 0.8017, 0.0117, 0.7684], ["O", 0.7827, 0.5465, 0.7496], ["O", 0.3815, 0.4454, 0.8939], ["O", 0.5972, 0.1418, 0.6553], ["O", 0.4081, 0.2374, 0.3691], ["O", 0.0422, 0.1518, 0.8361], ["O", 0.931, 0.3575, 0.4297], ["O", 0.7704, 0.0291, 0.3896], ["O", 0.7356, 0.4374, 0.6608], ["O", 0.3017, 0.8634, 0.8458], ["O", 0.4996, 0.4612, 0.714], ["O", 0.4826, 0.5215, 0.3089], ["La", 0.2736, 0.877, 0.4972], ["Ta", 0.3442, 0.2106, 0.4436], ["Ta", 0.4123, 0.6035, 0.3505], ["O", 0.8884, 0.4494, 0.5686], ["O", 0.039, 0.6719, 0.8112], ["La", 0.2496, 0.3912, 0.8187], ["O", 0.5892, 0.7699, 0.7147], ["O", 0.5166, 0.8065, 0.5093], ["O", 0.9512, 0.0092, 0.5665], ["Ta", 0.8779, 0.6203, 0.3313], ["La", 0.7625, 0.3022, 0.4912], ["H", 0.7291, 0.3896, 0.211], ["H", 0.2821, 0.195, 0.2327], ["H", 0.6078, 0.2448, 0.1937], ["H", 0.0986, 0.2492, 0.2885], ["H", 0.0363, 0.1007, 0.8661], ["H", 0.3763, 0.4915, 0.9238], ["H", 0.087, 0.4736, 0.9152], ["H", 0.0582, 0.5145, 0.8623]]}, "structure_after_r2scan": {"lattice_angstrom": [[11.0, 0.0, 0.0], [-5.5, 9.526, 0.0], [0.0, 0.0, 26.689]], "sites_fractional": [["Mo", 0.1397, 0.701, 0.0669], ["S", 0.8057, 0.3667, 0.0079], ["S", 0.8077, 0.3685, 0.1245], ["Mo", 0.3063, 0.034, 0.0674], ["S", 0.973, 0.701, 0.0083], ["S", 0.9728, 0.7002, 0.1255], ["Mo", 0.139, 0.1999, 0.0681], ["S", 0.8058, 0.867, 0.0087], ["S", 0.8063, 0.8672, 0.1258], ["Mo", 0.3063, 0.534, 0.0681], ["S", 0.9734, 0.1996, 0.0087], ["S", 0.972, 0.2007, 0.1259], ["Mo", 0.4728, 0.8675, 0.0671], ["S", 0.141, 0.5344, 0.0087], ["S", 0.1385, 0.5339, 0.1257], ["Mo", 0.4726, 0.3674, 0.0687], ["S", 0.1398, 0.0345, 0.0089], ["S", 0.1392, 0.0326, 0.1261], ["Mo", 0.6395, 0.7006, 0.0674], ["S", 0.3055, 0.3664, 0.0105], ["S", 0.3053, 0.367, 0.1271], ["Mo", 0.8059, 0.0337, 0.0674], ["S", 0.4724, 0.6998, 0.0089], ["S", 0.4735, 0.7015, 0.126], ["Mo", 0.6391, 0.2004, 0.0669], ["S", 0.3068, 0.8684, 0.0084], ["S", 0.306, 0.8667, 0.1256], ["Mo", 0.8064, 0.5342, 0.0667], ["S", 0.4721, 0.203, 0.0095], ["S", 0.4728, 0.1993, 0.1264], ["Mo", 0.9727, 0.867, 0.0672], ["S", 0.6377, 0.5325, 0.0089], ["S", 0.6413, 0.535, 0.1261], ["Mo", 0.9732, 0.367, 0.0667], ["S", 0.6397, 0.0339, 0.0086], ["S", 0.639, 0.0338, 0.1257], ["O", 0.8057, 0.4399, 0.8506], ["O", 0.9052, 0.8222, 0.684], ["O", 0.894, 0.7217, 0.5925], ["O", 0.5829, 0.1581, 0.8196], ["La", 0.9687, 0.4525, 0.7198], ["La", 0.219, 0.7406, 0.3642], ["O", 0.0196, 0.2271, 0.5008], ["Ta", 0.8493, 0.6085, 0.8147], ["O", 0.7349, 0.5383, 0.368], ["O", 0.3806, 0.1893, 0.6875], ["O", 0.3854, 0.7217, 0.3131], ["O", 0.4285, 0.8756, 0.7526], ["O", 0.9904, 0.5245, 0.3344], ["O", 0.7586, 0.1595, 0.567], ["La", 0.1717, 0.4395, 0.4607], ["Ta", 0.2329, 0.8022, 0.7787], ["O", 0.6502, 0.2033, 0.3453], ["O", 0.7745, 0.2391, 0.7438], ["O", 0.026, 0.8011, 0.331], ["O", 0.6081, 0.2982, 0.5652], ["O", 0.6836, 0.2763, 0.2316], ["Ta", 0.3249, 0.3296, 0.6872], ["O", 0.2552, 0.4499, 0.5433], ["O", 0.2093, 0.6761, 0.4437], ["Ta", 0.9856, 0.9259, 0.6228], ["Ta", 0.5022, 0.0056, 0.8614], ["La", 0.3584, 0.9741, 0.6568], ["O", 0.8986, 0.2949, 0.6488], ["Ta", 0.6196, 0.9642, 0.5511], ["O", 0.4053, 0.6234, 0.7858], ["La", 0.0019, 0.0159, 0.4807], ["O", 0.1728, 0.1725, 0.4152], ["O", 0.0389, 0.8091, 0.5001], ["O", 0.6812, 0.5937, 0.8452], ["O", 0.3983, 0.7872, 0.6568], ["O", 0.1987, 0.6574, 0.7305], ["La", 0.0235, 0.0027, 0.7522], ["O", 0.1676, 0.9693, 0.6186], ["O", 0.5439, 0.6954, 0.4002], ["Ta", 0.6465, 0.8962, 0.4329], ["O", 0.4393, 0.3923, 0.4649], ["La", 0.1769, 0.0617, 0.334], ["O", 0.5059, 0.1021, 0.917], ["O", 0.2762, 0.9916, 0.4158], ["O", 0.2712, 0.1203, 0.5043], ["O", 0.4839, 0.9181, 0.4078], ["O", 0.705, 0.044, 0.4819], ["La", 0.389, 0.6494, 0.5869], ["O", 0.7688, 0.8281, 0.4573], ["O", 0.9732, 0.0719, 0.66], ["O", 0.6553, 0.8785, 0.6036], ["O", 0.891, 0.8046, 0.8029], ["O", 0.2458, 0.4803, 0.3729], ["La", 0.5612, 0.3512, 0.8763], ["O", 0.4525, 0.9597, 0.5671], ["La", 0.6732, 0.5903, 0.4463], ["O", 0.7918, 0.5385, 0.2645], ["O", 0.1162, 0.4754, 0.8775], ["O", 0.0429, 0.1777, 0.3097], ["O", 0.2488, 0.2808, 0.6219], ["Ta", 0.7377, 0.3043, 0.6146], ["O", 0.4412, 0.3108, 0.8086], ["La", 0.5816, 0.2883, 0.7421], ["Ta", 0.9633, 0.6471, 0.5432], ["O", 0.0436, 0.3776, 0.785], ["La", 0.0316, 0.2546, 0.5862], ["O", 0.1996, 0.9254, 0.744], ["Ta", 0.4014, 0.6907, 0.7183], ["O", 0.3567, 0.9812, 0.3264], ["O", 0.6361, 0.9481, 0.8619], ["La", 0.8493, 0.2037, 0.8191], ["O", 0.526, 0.1838, 0.4458], ["La", 0.414, 0.3365, 0.5584], ["O", 0.5318, 0.5509, 0.5954], ["La", 0.5542, 0.3487, 0.2967], ["La", 0.6586, 0.7806, 0.8066], ["La", 0.6926, 0.6234, 0.6625], ["O", 0.1491, 0.6866, 0.5547], ["Ta", 0.4823, 0.0778, 0.3785], ["La", 0.7416, 0.0403, 0.6883], ["La", 0.8961, 0.2581, 0.3531], ["O", 0.3183, 0.5178, 0.6798], ["O", 0.8211, 0.5426, 0.4907], ["O", 0.1947, 0.2551, 0.7379], ["O", 0.3215, 0.1946, 0.2636], ["O", 0.812, 0.0066, 0.7665], ["O", 0.7919, 0.5303, 0.752], ["O", 0.3815, 0.4129, 0.8967], ["O", 0.6053, 0.1437, 0.6558], ["O", 0.4148, 0.228, 0.367], ["O", 0.0535, 0.1475, 0.8348], ["O", 0.9348, 0.3482, 0.4274], ["O", 0.7715, 0.0169, 0.3869], ["O", 0.75, 0.4384, 0.6601], ["O", 0.3139, 0.8704, 0.8451], ["O", 0.5103, 0.4534, 0.7105], ["O", 0.4822, 0.5087, 0.3031], ["La", 0.2817, 0.8713, 0.4947], ["Ta", 0.3469, 0.2011, 0.4414], ["Ta", 0.4195, 0.5977, 0.3455], ["O", 0.8953, 0.4432, 0.5656], ["O", 0.0529, 0.6711, 0.8094], ["La", 0.2619, 0.3868, 0.8169], ["O", 0.601, 0.7648, 0.7137], ["O", 0.5183, 0.8011, 0.5059], ["O", 0.9507, 0.0023, 0.5641], ["Ta", 0.8858, 0.6104, 0.3231], ["La", 0.7679, 0.2941, 0.4898], ["H", 0.7534, 0.3725, 0.223], ["H", 0.2865, 0.2144, 0.2335], ["H", 0.6468, 0.2259, 0.2006], ["H", 0.1028, 0.2448, 0.285], ["H", 0.0502, 0.0935, 0.8637], ["H", 0.3706, 0.4614, 0.9248], ["H", 0.1276, 0.5269, 0.9081], ["H", 0.0793, 0.5143, 0.8528]]}, "definitions": "The barrier for holes is the channel's valence edge less the insulator's, and that for electrons is the insulator's conduction edge less the channel's. By our own rule, the glass's valence edge passes over one filled level for every 20 anions, which in oxides usually puts it 0.2 to 0.7 eV under the highest, and with nitrogen can put it further. Its conduction edge passes over up to as many empty levels that are spread over fewer than ten atoms.", "run_times": ["r²SCAN and HSE06 on the channel in our DFT code, 2 runs (3 to 12 atoms): 8 to 30 s each on 16 vCPUs (AMD EPYC, Intel Xeon).", "melt, quench and vibrations of the glass with PET-MAD, 6 runs (93 atoms): 707 to 1,874 s each on 4 vCPUs (AMD EPYC, Intel Xeon).", "r²SCAN relaxation of the glass in our DFT code, 6 runs (93 atoms): 169 to 746 s each on 16 vCPUs (AMD EPYC, Intel Xeon).", "levels of the glass in our DFT code, once with HSE06 and twice with dielectric-dependent PBE0, 6 runs (93 atoms): 213 to 417 s each on 16 vCPUs (AMD EPYC, Intel Xeon).", "melt and quench of the film with PET-MAD, 16 runs (116 atoms): 1,809 to 2,712 s each on 4 vCPUs (AMD EPYC).", "relaxation of the sheet on the film with PET-MAD and D3, 16 runs (152 atoms): 348 to 884 s each on 4 vCPUs (AMD EPYC).", "r²SCAN+rVV10 relaxation of the stack in our DFT code, 16 runs (152 atoms): 69 to 183 s each on 16 vCPUs (AMD EPYC, Intel Xeon)."]}